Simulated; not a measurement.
{"formula": "W2CoP3", "space_group": "C2/m", "property": "magnetic ground state among collinear orders", "method": {"name": "r²SCAN", "program": "dft", "known_error": "On metals of V to Ni other than oxides and halides in our tests, it told rightly whether a magnet has a net moment or is an antiferromagnet in 82 of 96, made strong magnets' net moments 14% too large on average, and gave moments to 13 of 22 that have no magnetic order. Its competing phases and elements may have used any of our builds. Put on one zero, their energies agreed within 0.13 meV per atom in nine of ten, but about one magnetic run in fifty ended in another state."}, "notes": ["The moments are spins alone, and a site's is that within a sphere whose radius is about 0.4 of its atom's shortest bond.", "A label such as W1 counts that element's sites, in the structure's order.", "The values with spin–orbit coupling rest on a further run, with no atom moved and the spins started along c. All the others leave it out.", "r²SCAN puts the magnetic metals Cr, Fe and Co too low in energy beside many of their compounds, so one that has been made can seem unstable, most of all where that element is among its competing phases.", "Plain r²SCAN's moments in the antiferromagnetic metals that we tested were about right where the measured ones are large, but 1 to 2 μB too high where those are about 2 μB or less. Plain r²SCAN also gives moments, small or large, to many metals that have no magnetic order."], "caution": "Some of these results are doubtful; see the notes after them.", "values": {"magnetic_order": "antiferromagnetic", "kind_of_order_is_decided_in_this_method": true, "net_moment_μB_per_formula_unit": 0.0, "site_moments_μB": {"W1": [0.08, -0.08], "Co1": [0.86, -0.86]}, "with_spin_orbit": {"sizes_of_spin_moments_μB": {"Co": {"from": 0.0, "to": 0.85}}}, "without_it_on_the_same_k_points": {"sizes_of_spin_moments_μB": {"Co": {"from": 0.0, "to": 0.86}}}, "list_of_orders": [{"order": "the ground state's order (spins opposed in all of the Co1–Co1 pairs at 3.27 Å, half at 6.45 Å and none at 8.36 Å)", "energy_meV_per_magnetic_atom": -19.7}, {"order": "spins opposed in all of the Co1–Co1 pairs at 3.27 Å, half at 6.45 Å and all at 8.36 Å", "energy_meV_per_magnetic_atom": -17.4}, {"order": "spins opposed in half of the Co1–Co1 pairs at 3.27 Å, 3/4 at 6.45 Å and none at 8.36 Å (0.7 μB on Co)", "energy_meV_per_magnetic_atom": -15.1}, {"order": "spins opposed in half of the Co1–Co1 pairs at 3.27 Å, 1/4 at 6.45 Å and none at 8.36 Å (0.6 μB on Co)", "energy_meV_per_magnetic_atom": -12.1}, {"order": "parallel spins (0.5 μB on Co)", "energy_meV_per_magnetic_atom": 0}]}, "structure": {"cell": {"a": 12.488, "b": 3.276, "c": 8.385, "beta": 103.66}, "sites": [["W", "4i", 0.1769, 0, 0.8794], ["W", "4i", 0.3181, 0, 0.6289], ["Co", "2a", 0, 0, 0], ["Co", "2d", 0, 0.5, 0.5], ["P", "4i", 0.0201, 0, 0.3125], ["P", "4i", 0.3255, 0, 0.3446], ["P", "4i", 0.3765, 0, 0.9327]], "relaxed_in": "r²SCAN", "starting_structure": "a calculated one from the Alexandria database"}, "ground_state": {"method": "r²SCAN", "program": "dft", "energy_above_hull_meV_per_atom": 79}, "notes_on_the_results": {"notes": ["By their coarse meshes of k-points, the list's energies can be several meV off.", "Spins are opposed in all of the Co1–Co1 pairs at 3.28 Å. The spins form alternating (110) layers, 3.2 Å apart.", "This is the lowest state found from nine collinear starts. The list's distances and energies, per magnetic atom, are from rougher runs with fewer k-points, on the structure relaxed from parallel spins. With the two compared states relaxed and with the full k-points, this state lies 24 meV per magnetic atom below parallel spins. The list leaves out further states, from 0.0 up. The atoms that count as magnetic here are half of the Co."]}}